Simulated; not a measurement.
{"formula": "Mn15Si26", "space_group": "I-42d", "property": "relaxed structure and ground state", "method": {"name": "vdW-DF2", "program": "VASP 6.6.1", "in_general": "The crystal is relaxed with density functional theory in VASP, a plane-wave PAW code, using vdW-DF2, a nonlocal van der Waals functional, with spin. DFT starts from a learned potential's guess (PET-MAD or PET-OMat) where that lies near the starting structure, and from the starting structure too where the guess goes far. A few collinear magnetic orders are tried wherever a moment survives, and the relaxation keeps the starting symmetry unless such an order lowers it. All this is at 0 K, for perfectly ordered crystals, without zero-point energy, spin–orbit coupling or a Hubbard U. VASP gives the energies, forces and stresses, and our own optimiser moves the atoms and the cell, with the stress corrected for the finite cutoff.", "caveats": ["This functional's exchange is a GGA's, which makes a magnetic insulator's gap far too narrow, or closes it. In our test rev-vdW-DF2 gave NiCl₂ 1.0 eV, where HSE06 gave 4.2."]}, "notes": ["This functional's exchange is a GGA's, which makes a magnetic insulator's gap far too narrow, or closes it. In our test rev-vdW-DF2 gave NiCl₂ 1.0 eV, where HSE06 gave 4.2."], "structure": {"cell": {"a": 5.598, "c": 66.49}, "sites": [["Mn", "4a", 0, 0, 0], ["Mn", "8c", 0, 0, 0.0661], ["Mn", "8c", 0, 0, 0.1336], ["Mn", "8c", 0, 0, 0.1985], ["Mn", "8c", 0, 0, 0.2673], ["Mn", "8c", 0, 0, 0.3316], ["Mn", "8c", 0, 0, 0.4011], ["Mn", "8c", 0, 0, 0.4651], ["Si", "8d", 0.3432, 0.25, 0.125], ["Si", "16e", 0.1545, 0.6963, 0.2195], ["Si", "16e", 0.1554, 0.2121, 0.8957], ["Si", "16e", 0.1566, 0.7309, 0.4896], ["Si", "16e", 0.1614, 0.1665, 0.433], ["Si", "16e", 0.1556, 0.1839, 0.1648], ["Si", "16e", 0.1581, 0.674, 0.9511]], "relaxed_in": "vdW-DF2", "starting_structure": "a measured one from the Crystallography Open Database", "before_relaxation": {"space_group": "I-42d", "cell": {"a": 5.531, "c": 65.311}, "sites": [["Mn", "4a", 0, 0, 0], ["Mn", "8c", 0, 0, 0.0653], ["Mn", "8c", 0, 0, 0.133], ["Mn", "8c", 0, 0, 0.1996], ["Mn", "8c", 0, 0, 0.2669], ["Mn", "8c", 0, 0, 0.3326], ["Mn", "8c", 0, 0, 0.4013], ["Mn", "8c", 0, 0, 0.4644], ["Si", "8d", 0.3479, 0.25, 0.125], ["Si", "16e", 0.1485, 0.6811, 0.2189], ["Si", "16e", 0.1523, 0.2256, 0.8937], ["Si", "16e", 0.1555, 0.7161, 0.4881], ["Si", "16e", 0.1566, 0.1657, 0.432], ["Si", "16e", 0.1591, 0.1878, 0.1652], ["Si", "16e", 0.1642, 0.6833, 0.952]]}}, "values": {"volume_Å3_per_atom": 12.7, "density_g_per_cm3": 4.96, "formation_energy_eV_per_atom": -0.022, "band_gap_eV": 0.0, "magnetic_order": "ferromagnetic", "net_spin_moment_μB_per_formula_unit": 0.72, "largest_atomic_spin_moment_μB": 0.18}, "measured": ["The calculation began from the structure of COD 2310427 (Knott et al., Acta Crystallographica, 1967)."], "notes_on_the_results": {"notes": ["Relaxed Mn₁₅Si₂₆: space group I-42d, 82 atoms in the primitive cell, 12.70 Å³ per atom, 4.96 g/cm³", "Neighbours: Mn1, Mn3, Mn5, Mn7 and Mn8 have 8 Si at 2.34 to 2.59 Å and 4 Mn at 3.01 to 3.03 Å. Mn2 has 10 Si (4 at 2.33 to 2.35 and 6 at 2.66 to 2.94 Å) and 4 Mn (2 at 2.96 and 2 at 2.98 Å). Mn4 and Mn6 have 8 Si at 2.32 to 2.65 Å and 4 Mn at 2.96 to 3.03 Å. Si1 has 4 Mn (2 at 2.40 and 2 at 2.44 Å) and 6 Si (2 at 2.75, 2 at 2.87 and 2 at 2.89 Å). Si2 has 5 Mn at 2.36 to 2.75 Å and 4 Si at 2.52 to 2.80 Å. Si3 has 5 Mn (4 at 2.37 to 2.54 and 1 at 2.94 Å) and 3 Si (1 at 2.58, 1 at 2.75 and 1 at 2.77 Å) [4 more Si at 2.89 to 2.95 Å]. Si4 has 4 Mn (1 at 2.38, 2 at 2.42 and 1 at 2.48 Å) and 4 Si (1 at 2.67, 1 at 2.81 and 2 at 2.83 Å). Si5 and Si7 have 5 Mn at 2.32 to 2.66 Å and 5 Si at 2.47 to 2.81 Å. Si6 has 5 Mn at 2.35 to 2.63 Å and 7 Si at 2.49 to 3.00 Å.", "DFT ends in this structure both from the starting structure and from a learned potential's guess.", "Formation energy: −0.022 eV per atom, from antiferromagnetic γ-Mn (space group I4/mmm, not its usual form) and Si (space group Fd-3m).", "Magnetism: undecided, since a doubled cell would be over our limit of 80 atoms, and so spins that are one cell apart couldn't be opposed, as in Mn–Mn pairs at 5.60 Å. The results here are for the lowest order that was found without doubling the cell, which is ferromagnetic, with a net moment of 0.72 μB per formula unit (μ₀M = 0.016 T). There too, the lowest states are too close to rank with confidence. The moments within atomic spheres, whose radii are about 0.4 of each atom's shortest bond and so grow with it, are Mn2 0.18, Mn4 0.13, Mn6 0.08, Mn8 0.04 μB. DFT often gives a metal weak moments that the real one lacks, so these may not be real.", "No state is clearly lower than this one, of those found from 11 collinear starts. With each relaxed and with the full k-points, the best other state, which has no moments, lies 2.3 meV per magnetic atom higher. One rougher run, whose opposed spins are slight within the atomic spheres, ended 0.7 meV per magnetic atom above parallel spins, and isn't counted among the other states. The atoms that count as magnetic here are 27% of the Mn.", "Band gap (vdW-DF2): none, so it is a metal. Its Fermi level lies less than 0.1 eV below a gap of about 0.7 eV, with 2 holes between them for every 82 atoms. The density of states at the Fermi level, averaged over about 0.1 eV, is 0.43 per eV per atom. Its spin polarisation is 59%, in favour of the minority spin. It is on the verge of being a half-metal, and isn't counted as one: the majority spin has a gap of 0.81 eV, with the Fermi level within 0.05 eV of its lower edge."]}, "run_times": {"this_calculation": ["The learned potential PET-OMat, first guess at the structure, which DFT may not use (82 atoms): 13 s on 4 vCPUs (AMD EPYC).", "VASP, vdW-DF2 single point, 16 runs (82 atoms): from 27 min (49 k-points, light settings) to 9.5 h (49 k-points, spin-polarised, light settings) on 32 vCPUs, summing to 23 h.", "The learned potential PET-OMat, finite-difference Hessian to precondition DFT's relaxation, 5 runs (82 atoms): 14 to 33 s each on 4 vCPUs, summing to 1.9 min.", "VASP, vdW-DF2 relaxation, 5 runs (82 atoms): from 84 min (49 k-points, 4 steps) to 5.4 h (25 k-points, spin-polarised, 9 steps) on 32 vCPUs, summing to 19 h.", "VASP, vdW-DF2 single point with band energies (82 atoms, 49 k-points, bands at 54 k-points, spin-polarised): 4.4 h on 32 vCPUs (AMD EPYC).", "Together these used 1493 vCPU-hours."]}}